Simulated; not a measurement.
{"formula": "CaMg9Au3", "space_group": "C2/m", "property": "plasma frequency and Fermi velocity", "method": {"name": "r²SCAN", "program": "The DFT code and BoltzTraP2 26.3.1", "known_error": "In our tests on 28 metals, its plasma frequencies missed the measured ones by 13% in the median and were mostly too high, most of all in the magnets Fe and FeSn, at 1.7 and 2.6 times the measured."}, "notes": ["BoltzTraP2 interpolated the bands from 13663 irreducible k-points. The sums over the Fermi surface are at 300 K, without spin–orbit coupling. The plasma frequency is Drude's, unscreened. All electrons are taken to have one mean free path λ, which isn't calculated. Correlations that make electrons heavier are left out."], "structure": {"cell": {"a": 5.655, "b": 13.895, "c": 7.504, "beta": 112.48}, "sites": [["Ca", "2a", 0, 0, 0], ["Mg", "2d", 0, 0.5, 0.5], ["Mg", "8j", 0.1152, 0.3899, 0.2122], ["Mg", "8j", 0.1613, 0.1762, 0.3355], ["Au", "2c", 0, 0, 0.5], ["Au", "4e", 0.25, 0.25, 0]], "relaxed_in": "r²SCAN", "starting_structure": "a calculated one from the Alexandria database"}, "values": {"plasma_frequency_eV": 5.0, "rms_fermi_velocity_1e5_m_per_s": 7.09, "resistivity_times_mean_free_path_1e-16_ohm_m2": 15.3, "lowest_plasma_frequency_eV": 4.78, "highest_plasma_frequency_eV": 5.17, "resistivity_times_mean_free_path_along_best_axis_1e-16_ohm_m2": 14.3, "resistivity_times_mean_free_path_along_worst_axis_1e-16_ohm_m2": 16.7}, "ground_state": {"method": "r²SCAN", "program": "dft", "energy_above_hull_meV_per_atom": 81, "magnetic_order": "none"}, "notes_on_the_results": {"notes": ["The plasma frequency is 5.17 eV at 19° from [10−1], 5.04 at 2° from [101] and 4.78 along b, with a root mean square of 5.00. On their own k-mesh, these sums have 0.40 states per eV and atom at the Fermi level.", "The resistivity times λ is 14.3 × 10⁻¹⁶ Ω m² at 14° from [10−1], 15.1 at 3° from [101] and 16.7 along b, with a harmonic mean of 15.3."]}, "run_times": {"this_property": ["r²SCAN single point with band energies, 24 runs (13 atoms, 192 k-points): from 13 s (bands at 320 k-points) to 69 s (bands at 1,367 k-points) on 16 vCPUs, summing to 13 min.", "BoltzTraP2, band interpolation and Boltzmann transport, 4 runs (13 atoms): from 7 s (7 bands, 97 irreducible k-points) to 24 s (8 bands, 1,646 irreducible k-points) on 4 vCPUs (AMD EPYC), summing to 52 s.", "BoltzTraP2, band interpolation and Boltzmann transport, 2 runs (13 atoms, 8 bands): 66 s (4,599 irreducible k-points) and 12 min (13,663 irreducible k-points) on 32 vCPUs.", "Together these used 10 vCPU-hours."]}}